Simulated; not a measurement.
{"step": "CH2CH* → CH2C* + H*", "face": "Rh(111)", "about": "Part of a network of reactions for the thermal atomic layer deposition of Rh on itself. The slab was cut from the crystal at rev-vdW-DF2's lattice (a = 3.811 Å), and is 6.6 Å thick, with its lowest 50% of atoms held. In rev-vdW-DF2's tests of this slab with Cl, CO and an adatom, a finer k-mesh than the energies' moved an energy of adsorption by up to 0.01 eV (0.6%), a wider cell (where the site was the same) by 0.04 eV (2.1%), and more held layers by 0.06 eV (3.0%), where the percentages are of those energies' mean size. The clean slab has no moment in rev-vdW-DF2, but r²SCAN+rVV10 has a magnetic state that is 3 meV an atom lower, which isn't used.", "method": "Plane-wave PAW DFT in our DFT code. rev-vdW-DF2 made the structures and vibrations, from starts that learned potentials proposed, and r²SCAN+rVV10, optB88-vdW and RPBE are single points on those structures. optB88-vdW is close kin to rev-vdW-DF2, so their agreement shows little, and RPBE has no dispersion, so it binds large fragments too weakly. A star marks what is adsorbed. Each fragment is alone in its cell on a clean face, where a film that grows is crowded and rough. Energies are electronic, with no zero-point energy unless they say so. The slab is Rh64, with its lowest 32 atoms held, in a cell of 1.01 nm² by 22.5 Å, with a dipole correction. Its k-mesh is 2×2 shifted for structures and 3×3 shifted for energies, which are extrapolated from a Gaussian smearing of 0.2 eV. Each energy had a search for lower electronic states. rev-vdW-DF2's also tested for a magnet, and the other methods have spin only where it found one. Wavenumbers are with the slab held still, so by the reduced mass the stretch of a bond to one of its atoms is too low, by up to about half where that atom is much the lighter. Reactants and products are each at their lowest found, and apart, from runs that aren't among those timed here. Atoms count as bonded within 1.22 times the sum of their covalent radii plus 0.1 Å, and hollows of different stacking aren't told apart.", "search": "The learned potential PET-MAD began 18 scans and 40 guesses with the bonds half made, and refined the lowest, which it also tried at 24 other places. Another learned potential climbed from 32 copies of the lowest tops. DFT tried 3 of the lowest paths, and a lower one may exist. Moves between sites and conformers are taken to be faster than the step. One calculator jumped between all these structures, which is the likely cause of any warning on its trajectory's energy.", "known_errors": ["Against 15 barriers of small molecules on Ru, Rh, Ir and NiAl, derived from measurements (three are those of functionals that match molecular beams, one of them RPBE), the mean absolute error was 0.41 eV (46% of the mean size) in rev-vdW-DF2, 0.50 (55%) in r²SCAN+rVV10, 0.35 (39%) in optB88-vdW and 0.16 (18%) in RPBE. On average rev-vdW-DF2 put the 7 from the gas 0.56 eV (77%) too low, the 5 splittings on the surface 0.29 eV (31%) too low and the 3 recombinations 0.28 eV (22%) too high. In rev-vdW-DF2, 29 differences between them of over 0.2 eV (0.87 on average) were 58% off, and 86% had the right sign. So rev-vdW-DF2 missed our pass mark (0.2 eV and 25%, with differences under 50% off and 85% right in sign). RPBE met it. Trends between faces are barely tested. No measured case had a halogen, a precursor or a large ligand, or was on Mo or a silicide.", "A random 162 steps were searched again on PET-MAD alone, about three times as hard and from another seed. In rev-vdW-DF2 its top was over 0.1 eV lower (about 14% of a typical barrier) in 24, and that much higher in 11. Only 10 of the lower ones were converged saddles that lead to the products, and those were at most 0.5 eV lower.", "As a test of the program alone, VASP made r²SCAN+rVV10 single points on the same structures for 1099 steps of smaller fragments without spin. Its barriers differed from our DFT code's by a mean 0.004 eV (0.6% of their mean size), and by at most 0.03."], "outcome": "The top is a saddle that was converged on DFT's forces, with a negative curvature along its mode. DFT relaxations from its two sides gave the structures before and after it. Those could stop at 0.05 eV/Å, so either may be a shelf and no true minimum.", "top_above_the_reactants_eV": {"rev-vdW-DF2": 0.13, "r²SCAN+rVV10": 0.12, "optB88-vdW": 0.17, "RPBE": 0.15, "range": "0.05 eV, 35% of their mean size (0.05 eV without RPBE)"}, "reaction_energy_eV": {"rev-vdW-DF2": -0.48, "r²SCAN+rVV10": -0.53, "optB88-vdW": -0.44, "RPBE": -0.45, "range": "0.09 eV, 19% of their mean size (0.09 eV without RPBE)", "signs": "agree"}, "rates": {"about": "By transition-state theory, at kT/h over the highest in free energy of the top and the two sides, with no tunnelling, diffusion or count of equivalent paths. Where two fragments meet, a constant is per site, and is to be multiplied by both coverages. The adsorbate's atoms vibrate harmonically on a rigid slab, with imaginary modes and those under 50 cm⁻¹ raised to that, which understates the entropy of what is loosely bound.", "°C": [200, 300, 400], "forward": {"rev-vdW-DF2_zero_point_change_to_the_top_eV": -0.09, "rev-vdW-DF2_prefactor_over_the_top_at_300_°C_per_s": "6.6e+12", "log10_rate_constant_per_s": {"rev-vdW-DF2": [12.3, 12.5, 12.6], "r²SCAN+rVV10": [12.4, 12.6, 12.6], "optB88-vdW": [11.9, 12.1, 12.2], "RPBE": [12.1, 12.3, 12.4], "range": [0.5, 0.5, 0.4], "range_without_RPBE": [0.5, 0.5, 0.4]}}, "backward": {"rev-vdW-DF2_zero_point_change_to_the_top_eV": -0.01, "rev-vdW-DF2_prefactor_over_the_top_at_300_°C_per_s": "1.0e+13", "log10_rate_constant_per_s": {"rev-vdW-DF2": [6.5, 7.7, 8.5], "r²SCAN+rVV10": [6.1, 7.3, 8.2], "optB88-vdW": [6.5, 7.7, 8.5], "RPBE": [6.6, 7.8, 8.6], "range": [0.5, 0.5, 0.4], "range_without_RPBE": [0.4, 0.4, 0.3]}}}, "in_rev-vdW-DF2": {"apart": {"CH2CH*": "C to 3 Rh; H to 1 Rh; C to 1 Rh", "CH2C*": "C to 3 Rh; C to 1 Rh", "H*": "H to 3 Rh"}, "along_the_path": {"before": {"eV_against_the_top_on_the_structures_mesh": -0.08, "parting_C1–H2_Å": 1.18, "bonded": "C to 3 Rh; H to 1 Rh; C to 1 Rh"}, "top": {"eV_against_the_top_on_the_structures_mesh": 0.0, "parting_C1–H2_Å": 1.48, "bonded": "C to 3 Rh; H to 1 Rh; C to 1 Rh"}, "after": {"eV_against_the_top_on_the_structures_mesh": -0.62, "parting_C1–H2_Å": 3.15, "bonded": "C to 3 Rh; H to 3 Rh; C to 1 Rh"}}, "at_the_top": {"bonds_to_the_slab_Å": {"C1–Rh(s)": [1.98, 2.02, 2.08], "H2–Rh(s)": [1.64], "C3–Rh(s)": [2.21]}, "own_bonds_Å": {"C1–C3": 1.41, "C3–H4": 1.09, "C3–H5": 1.09}, "bader_charge_e": -0.25, "bader_charges_e": {"C1": -0.32, "H2": 0.02, "C3": -0.07, "H4": 0.06, "H5": 0.06}, "work_function_eV": {"clean": 5.43, "with_it": 5.04}, "d_band_centre_of_the_bonded_atoms_when_clean_eV": -1.77, "largest_move_of_a_slab_atom_Å": 0.12, "wavenumbers_cm-1": "676i 188 252 368 410 483 571 648 878 974 1235 1408 1850 3008 3093", "structure_Å": "C1 0.00 0.00 1.34; H2 1.28 -0.63 1.73; C3 -1.00 -0.47 2.23; H4 -1.73 0.23 2.64; H5 -0.83 -1.38 2.81; Rh(s) -1.43 -0.85 0.09; Rh(s) 1.35 -0.85 0.11; Rh(s) -0.03 1.55 0.10"}}, "run_times": ["a search for a fragment's poses with the learned potential PET-MAD (69 atoms): 89 s on 16 vCPUs (AMD EPYC).", "a search for a step's saddles with the learned potential PET-MAD (69 atoms): 246 s on 16 vCPUs (AMD EPYC).", "rev-vdW-DF2 search for a saddle and its ends in our DFT code, with the learned potential PET-MAD choosing the steps (69 atoms): 535 s on 16 vCPUs (AMD EPYC).", "rev-vdW-DF2 relaxation of a slab in our DFT code (64 atoms): 27 s on 16 vCPUs (AMD EPYC).", "rev-vdW-DF2 single point on a slab in our DFT code, with a search for lower electronic states, 3 runs (64 to 69 atoms): 21 to 330 s each on 16 vCPUs (AMD EPYC).", "r²SCAN+rVV10 single point on a slab in our DFT code, with a search for lower electronic states, 2 runs (64 to 69 atoms): 103 to 136 s each on 16 vCPUs (AMD EPYC).", "optB88-vdW single point on a slab in our DFT code, with a search for lower electronic states, 2 runs (64 to 69 atoms): 43 to 53 s each on 16 vCPUs (AMD EPYC).", "RPBE single point on a slab in our DFT code, with a search for lower electronic states, 2 runs (64 to 69 atoms): 26 to 35 s each on 16 vCPUs (AMD EPYC).", "searches for saddles and their ends with a learned potential, and not DFT (69 atoms): 21 s on one shared H100.", "rev-vdW-DF2 force constants of an adsorbate by finite differences in our DFT code (69 atoms): 357 s on 16 vCPUs (AMD EPYC)."]}